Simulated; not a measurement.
{"series": "2 H, at the vacancy that S7 leaves in a stack of amorphous HfO₂ on monolayer MoS₂, and in stacks of the same bonding, by the sheet's metal", "what_changes": "the sheet's metal", "about": "These values are gathered from the members' own records, and the series may have further members that aren't given here. A pair of members is compared in the methods that have both. The methods disagree on it if two put it in opposite orders, each by more than any stated margin, and it's otherwise too close to tell if one is within that margin. Signs are counted likewise. A percentage is null where the mean size is within the margin. Agreement between methods doesn't show that they're right.", "quantities": [{"quantity": "the binding energy against the free atoms or radicals, in eV, with the Fermi level at mid-gap in the material that each member names", "methods_and_checks": [{"for": ["Mo: a vacancy of S, with monolayer MoS₂"], "about": "Plane-wave PAW DFT, with waves that fade out about a cutoff of 510 eV and end at 561, the one k-point (¼, ¼, ¼) and 0.01 eV of Gaussian smearing. The meta-GGA r²SCAN and the screened hybrid HSE06 each relaxed all the atoms, at a fixed lattice. In this stack r²SCAN has rVV10 and HSE06 has D3(BJ), and the others have no dispersion. In the model that corrects for periodic images, the sheet has its bulk crystal's permittivities over one layer's spacing, and a further 0.6 Å of vacuum, with smoothed edges, parts it from the insulator on each side. That width was fitted to the far atoms' potentials in 58 charged states of such stacks with glasses, and in five with h-BN. The learned potential PET-MAD proposed the forms. Each defect is in its lowest held charge, and a group such as OH is whole unless a note says otherwise. A layer's band edges are calculated apart, in the same functional on a k-mesh, and lined up by the potential at its inner atoms. They are the bulk material's, and lack a thin layer's confinement, though a monolayer's are those of the lone sheet. A crystal's have r²SCAN's shift from spin–orbit coupling, which nothing else has, and a glass's lie in the tails of its bands. Against 10 measured activation energies of H₂'s reaction with dangling bonds and of the H's loss, with zero-point terms, HSE06 was 0.35 eV off on average (16% of their size). That missed our marks, but beat predicting no change between like cases. The others' mean misses were: HISS 0.36 eV (17%), r²SCAN 0.39 eV (18%). At the Si and Ge of a channel, its barriers counted from H₂ in the gas were on average 0.33 eV too low (21%), and its energies to free an H atom 0.48 eV too high (18%). Some of the measured barriers count from H₂ dissolved in the oxide, which could move that first error by 0.1 eV (6%) either way. Those are all in Si, SiGe, SiC or SiO₂, and no other material's, passivant's or step's energy was checked. r²SCAN's anharmonic X–H stretches were on average 2.6% from 12 measured ones, some of them on free surfaces. That failed our check, as it did no better between like cases than predicting no change. Against 10 measured levels of dangling bonds at Si and SiC under SiO₂, HSE06 was 0.58 eV off on average (28% of the gap). That failed our check, as it did no better between like cases than predicting no change. On Si its +1/0 levels were on average 0.31 eV too low (28%), and its 0/−1 levels 0.13 eV too high (12%). On SiC those of a C adatom over a second-layer C, which may not be the measured centre, were 2.01 eV too high (62%). Against 46 measured levels of main-group defects in bulk crystals, placed in the middle of such stacks' channels, HSE06 gave a value for 43, and was 0.13 eV off on average (7% of the gap). That missed our marks, but beat predicting no change between like cases. Against 24 measured levels of transition metals placed likewise, HSE06 was 0.18 eV off on average (13% of the gap). That passed our check. Against 9 measured levels in insulators, which are less surely assigned, HSE06 gave a value for 7, and was 0.54 eV off on average (8% of the insulator's calculated gap), mostly too low. That missed our marks, but beat predicting no change between like cases. Against 36 measured valence offsets at insulators, HSE06 was 0.73 eV off on average (36% of their size), mostly too low. That missed our marks, but beat predicting no change between like cases. HSE06's isotropic hyperfine couplings were a median of 22% from 9 measured ones. That missed our marks, but beat predicting no change between like cases."}, {"for": ["W: a vacancy of S, with monolayer WS₂"], "about": "Plane-wave PAW DFT, with waves that fade out about a cutoff of 510 eV and end at 561, the one k-point (¼, ¼, ¼) and 0.01 eV of Gaussian smearing. The meta-GGA r²SCAN and the screened hybrid HSE06 each relaxed all the atoms, at a fixed lattice. In this stack r²SCAN has rVV10 and HSE06 has D3(BJ), and the others have no dispersion. In the model that corrects for periodic images, the sheet has its bulk crystal's permittivities over one layer's spacing, and a further 0.6 Å of vacuum, with smoothed edges, parts it from the insulator on each side. That width was fitted to the far atoms' potentials in 58 charged states of such stacks with glasses, and in five with h-BN. The learned potential PET-MAD proposed the forms. Each defect is in its lowest held charge, and a group such as OH is whole unless a note says otherwise. A layer's band edges are calculated apart, in the same functional on a k-mesh, and lined up by the potential at its inner atoms. They are the bulk material's, and lack a thin layer's confinement, though a monolayer's are those of the lone sheet. A crystal's have r²SCAN's shift from spin–orbit coupling, which nothing else has, and a glass's lie in the tails of its bands. Against 10 measured activation energies of H₂'s reaction with dangling bonds and of the H's loss, with zero-point terms, HSE06 was 0.35 eV off on average (16% of their size). That missed our marks, but beat predicting no change between like cases. The others' mean misses were: HISS 0.36 eV (17%), r²SCAN 0.39 eV (18%). At the Si and Ge of a channel, its barriers counted from H₂ in the gas were on average 0.33 eV too low (21%), and its energies to free an H atom 0.48 eV too high (18%). Some of the measured barriers count from H₂ dissolved in the oxide, which could move that first error by 0.1 eV (6%) either way. Those are all in Si, SiGe, SiC or SiO₂, and no other material's, passivant's or step's energy was checked. r²SCAN's anharmonic X–H stretches were on average 2.6% from 12 measured ones, some of them on free surfaces. That failed our check, as it did no better between like cases than predicting no change. Against 10 measured levels of dangling bonds at Si and SiC under SiO₂, HSE06 was 0.58 eV off on average (28% of the gap). That failed our check, as it did no better between like cases than predicting no change. On Si its +1/0 levels were on average 0.31 eV too low (28%), and its 0/−1 levels 0.13 eV too high (12%). On SiC those of a C adatom over a second-layer C, which may not be the measured centre, were 2.01 eV too high (62%). Against 46 measured levels of main-group defects in bulk crystals, placed in the middle of such stacks' channels, HSE06 gave a value for 43, and was 0.13 eV off on average (7% of the gap). That missed our marks, but beat predicting no change between like cases. Against 24 measured levels of transition metals placed likewise, HSE06 was 0.18 eV off on average (13% of the gap). That passed our check. Against 9 measured levels in insulators, which are less surely assigned, HSE06 gave a value for 7, and was 0.54 eV off on average (8% of the insulator's calculated gap), mostly too low. That missed our marks, but beat predicting no change between like cases. Against 36 measured valence offsets at insulators, HSE06 was 0.73 eV off on average (36% of their size), mostly too low. That missed our marks, but beat predicting no change between like cases. HSE06's isotropic hyperfine couplings were a median of 22% from 9 measured ones. That missed our marks, but beat predicting no change between like cases."}], "members": [{"member": "Mo: a vacancy of S, with monolayer MoS₂", "note": "At mid-gap HSE06 has the charge 0 when bare, and +2 with the passivant. In HSE06's charge +3 the passivant has left the vacancy's neighbours, and bonds only to O160 and O124. That charge's energies and levels are those of the open vacancy with the passivant beside it. In HSE06's charge +2 the passivant has left the vacancy's neighbours, and bonds only to O160 and O124. That charge's energies and levels are those of the open vacancy with the passivant beside it. In HSE06's charge +1 the passivant has left the vacancy's neighbours, and bonds only to O160 and O124. That charge's energies and levels are those of the open vacancy with the passivant beside it. Bare: In r²SCAN charge −1 lies 0.12 eV lower, by its relaxation alone, once the defect has moved to a site nearby, which isn't counted here. With the passivant: In charge +2 and +1 the atoms ended in different forms in HSE06 and r²SCAN, so part of their difference is one of structure.", "HSE06": 7.31, "HISS": 7.52, "r²SCAN": 6.85}, {"member": "W: a vacancy of S, with monolayer WS₂", "note": "At mid-gap HSE06 has the charge 0 when bare, and +2 with the passivant. In HSE06's charge +2 the passivant has left the vacancy's neighbours, and bonds only to O160 and O124. That charge's energies and levels are those of the open vacancy with the passivant beside it. In HSE06's charge +1 the passivant has left the vacancy's neighbours, and bonds only to O160 and O124. That charge's energies and levels are those of the open vacancy with the passivant beside it. With the passivant: In charge +2 and +1 the atoms ended in different forms in HSE06 and r²SCAN, so part of their difference is one of structure.", "HSE06": 6.49, "HISS": 6.54, "r²SCAN": 6.15}], "agreement": {"margin": 0.05, "all methods": {"on_each_member's_sign": {"agree": 2, "disagree": 0}, "on_each_pair's_order": {"agree": 1, "disagree": 0}}, "HISS against HSE06": {"on_each_member's_sign": {"agree": 2, "disagree": 0}, "on_each_pair's_order": {"agree": 1, "disagree": 0}, "mean_difference": 0.13, "mean_absolute_difference_as_percent_of_the_mean_size": 1.9, "mean_absolute_difference_in_changes_between_members_as_percent_of_their_mean_size": 19.5}, "r²SCAN against HSE06": {"on_each_member's_sign": {"agree": 2, "disagree": 0}, "on_each_pair's_order": {"agree": 1, "disagree": 0}, "mean_difference": -0.4, "mean_absolute_difference_as_percent_of_the_mean_size": 5.8, "mean_absolute_difference_in_changes_between_members_as_percent_of_their_mean_size": 14.6}}}, {"quantity": "the energy that passivation takes up, in eV, with atoms exchanged with their elements and the Fermi level at mid-gap in the material that each member names", "methods_and_checks": [{"for": ["Mo: a vacancy of S, with monolayer MoS₂"], "about": "Plane-wave PAW DFT, with waves that fade out about a cutoff of 510 eV and end at 561, the one k-point (¼, ¼, ¼) and 0.01 eV of Gaussian smearing. The meta-GGA r²SCAN and the screened hybrid HSE06 each relaxed all the atoms, at a fixed lattice. In this stack r²SCAN has rVV10 and HSE06 has D3(BJ), and the others have no dispersion. In the model that corrects for periodic images, the sheet has its bulk crystal's permittivities over one layer's spacing, and a further 0.6 Å of vacuum, with smoothed edges, parts it from the insulator on each side. That width was fitted to the far atoms' potentials in 58 charged states of such stacks with glasses, and in five with h-BN. The learned potential PET-MAD proposed the forms. Each defect is in its lowest held charge, and a group such as OH is whole unless a note says otherwise. A layer's band edges are calculated apart, in the same functional on a k-mesh, and lined up by the potential at its inner atoms. They are the bulk material's, and lack a thin layer's confinement, though a monolayer's are those of the lone sheet. A crystal's have r²SCAN's shift from spin–orbit coupling, which nothing else has, and a glass's lie in the tails of its bands. Against 10 measured activation energies of H₂'s reaction with dangling bonds and of the H's loss, with zero-point terms, HSE06 was 0.35 eV off on average (16% of their size). That missed our marks, but beat predicting no change between like cases. The others' mean misses were: HISS 0.36 eV (17%), r²SCAN 0.39 eV (18%). At the Si and Ge of a channel, its barriers counted from H₂ in the gas were on average 0.33 eV too low (21%), and its energies to free an H atom 0.48 eV too high (18%). Some of the measured barriers count from H₂ dissolved in the oxide, which could move that first error by 0.1 eV (6%) either way. Those are all in Si, SiGe, SiC or SiO₂, and no other material's, passivant's or step's energy was checked. r²SCAN's anharmonic X–H stretches were on average 2.6% from 12 measured ones, some of them on free surfaces. That failed our check, as it did no better between like cases than predicting no change. Against 10 measured levels of dangling bonds at Si and SiC under SiO₂, HSE06 was 0.58 eV off on average (28% of the gap). That failed our check, as it did no better between like cases than predicting no change. On Si its +1/0 levels were on average 0.31 eV too low (28%), and its 0/−1 levels 0.13 eV too high (12%). On SiC those of a C adatom over a second-layer C, which may not be the measured centre, were 2.01 eV too high (62%). Against 46 measured levels of main-group defects in bulk crystals, placed in the middle of such stacks' channels, HSE06 gave a value for 43, and was 0.13 eV off on average (7% of the gap). That missed our marks, but beat predicting no change between like cases. Against 24 measured levels of transition metals placed likewise, HSE06 was 0.18 eV off on average (13% of the gap). That passed our check. Against 9 measured levels in insulators, which are less surely assigned, HSE06 gave a value for 7, and was 0.54 eV off on average (8% of the insulator's calculated gap), mostly too low. That missed our marks, but beat predicting no change between like cases. Against 36 measured valence offsets at insulators, HSE06 was 0.73 eV off on average (36% of their size), mostly too low. That missed our marks, but beat predicting no change between like cases. HSE06's isotropic hyperfine couplings were a median of 22% from 9 measured ones. That missed our marks, but beat predicting no change between like cases."}, {"for": ["W: a vacancy of S, with monolayer WS₂"], "about": "Plane-wave PAW DFT, with waves that fade out about a cutoff of 510 eV and end at 561, the one k-point (¼, ¼, ¼) and 0.01 eV of Gaussian smearing. The meta-GGA r²SCAN and the screened hybrid HSE06 each relaxed all the atoms, at a fixed lattice. In this stack r²SCAN has rVV10 and HSE06 has D3(BJ), and the others have no dispersion. In the model that corrects for periodic images, the sheet has its bulk crystal's permittivities over one layer's spacing, and a further 0.6 Å of vacuum, with smoothed edges, parts it from the insulator on each side. That width was fitted to the far atoms' potentials in 58 charged states of such stacks with glasses, and in five with h-BN. The learned potential PET-MAD proposed the forms. Each defect is in its lowest held charge, and a group such as OH is whole unless a note says otherwise. A layer's band edges are calculated apart, in the same functional on a k-mesh, and lined up by the potential at its inner atoms. They are the bulk material's, and lack a thin layer's confinement, though a monolayer's are those of the lone sheet. A crystal's have r²SCAN's shift from spin–orbit coupling, which nothing else has, and a glass's lie in the tails of its bands. Against 10 measured activation energies of H₂'s reaction with dangling bonds and of the H's loss, with zero-point terms, HSE06 was 0.35 eV off on average (16% of their size). That missed our marks, but beat predicting no change between like cases. The others' mean misses were: HISS 0.36 eV (17%), r²SCAN 0.39 eV (18%). At the Si and Ge of a channel, its barriers counted from H₂ in the gas were on average 0.33 eV too low (21%), and its energies to free an H atom 0.48 eV too high (18%). Some of the measured barriers count from H₂ dissolved in the oxide, which could move that first error by 0.1 eV (6%) either way. Those are all in Si, SiGe, SiC or SiO₂, and no other material's, passivant's or step's energy was checked. r²SCAN's anharmonic X–H stretches were on average 2.6% from 12 measured ones, some of them on free surfaces. That failed our check, as it did no better between like cases than predicting no change. Against 10 measured levels of dangling bonds at Si and SiC under SiO₂, HSE06 was 0.58 eV off on average (28% of the gap). That failed our check, as it did no better between like cases than predicting no change. On Si its +1/0 levels were on average 0.31 eV too low (28%), and its 0/−1 levels 0.13 eV too high (12%). On SiC those of a C adatom over a second-layer C, which may not be the measured centre, were 2.01 eV too high (62%). Against 46 measured levels of main-group defects in bulk crystals, placed in the middle of such stacks' channels, HSE06 gave a value for 43, and was 0.13 eV off on average (7% of the gap). That missed our marks, but beat predicting no change between like cases. Against 24 measured levels of transition metals placed likewise, HSE06 was 0.18 eV off on average (13% of the gap). That passed our check. Against 9 measured levels in insulators, which are less surely assigned, HSE06 gave a value for 7, and was 0.54 eV off on average (8% of the insulator's calculated gap), mostly too low. That missed our marks, but beat predicting no change between like cases. Against 36 measured valence offsets at insulators, HSE06 was 0.73 eV off on average (36% of their size), mostly too low. That missed our marks, but beat predicting no change between like cases. HSE06's isotropic hyperfine couplings were a median of 22% from 9 measured ones. That missed our marks, but beat predicting no change between like cases."}], "members": [{"member": "Mo: a vacancy of S, with monolayer MoS₂", "note": "At mid-gap HSE06 has the charge 0 when bare, and +2 with the passivant. In HSE06's charge +3 the passivant has left the vacancy's neighbours, and bonds only to O160 and O124. That charge's energies and levels are those of the open vacancy with the passivant beside it. In HSE06's charge +2 the passivant has left the vacancy's neighbours, and bonds only to O160 and O124. That charge's energies and levels are those of the open vacancy with the passivant beside it. In HSE06's charge +1 the passivant has left the vacancy's neighbours, and bonds only to O160 and O124. That charge's energies and levels are those of the open vacancy with the passivant beside it. Bare: In r²SCAN charge −1 lies 0.12 eV lower, by its relaxation alone, once the defect has moved to a site nearby, which isn't counted here. With the passivant: In charge +2 and +1 the atoms ended in different forms in HSE06 and r²SCAN, so part of their difference is one of structure.", "HSE06": -2.78, "HISS": -3.0, "r²SCAN": -2.18}, {"member": "W: a vacancy of S, with monolayer WS₂", "note": "At mid-gap HSE06 has the charge 0 when bare, and +2 with the passivant. In HSE06's charge +2 the passivant has left the vacancy's neighbours, and bonds only to O160 and O124. That charge's energies and levels are those of the open vacancy with the passivant beside it. In HSE06's charge +1 the passivant has left the vacancy's neighbours, and bonds only to O160 and O124. That charge's energies and levels are those of the open vacancy with the passivant beside it. With the passivant: In charge +2 and +1 the atoms ended in different forms in HSE06 and r²SCAN, so part of their difference is one of structure.", "HSE06": -1.96, "HISS": -2.01, "r²SCAN": -1.48}], "agreement": {"margin": 0.05, "all methods": {"on_each_member's_sign": {"agree": 2, "disagree": 0}, "on_each_pair's_order": {"agree": 1, "disagree": 0}}, "HISS against HSE06": {"on_each_member's_sign": {"agree": 2, "disagree": 0}, "on_each_pair's_order": {"agree": 1, "disagree": 0}, "mean_difference": -0.135, "mean_absolute_difference_as_percent_of_the_mean_size": 5.7, "mean_absolute_difference_in_changes_between_members_as_percent_of_their_mean_size": 20.7}, "r²SCAN against HSE06": {"on_each_member's_sign": {"agree": 2, "disagree": 0}, "on_each_pair's_order": {"agree": 1, "disagree": 0}, "mean_difference": 0.54, "mean_absolute_difference_as_percent_of_the_mean_size": 22.8, "mean_absolute_difference_in_changes_between_members_as_percent_of_their_mean_size": 14.6}}}, {"quantity": "the level +2/+1 with the passivant, in eV over the valence edge of the material that each member names", "methods_and_checks": [{"for": ["Mo: a vacancy of S, with monolayer MoS₂"], "about": "Plane-wave PAW DFT, with waves that fade out about a cutoff of 510 eV and end at 561, the one k-point (¼, ¼, ¼) and 0.01 eV of Gaussian smearing. The meta-GGA r²SCAN and the screened hybrid HSE06 each relaxed all the atoms, at a fixed lattice. In this stack r²SCAN has rVV10 and HSE06 has D3(BJ), and the others have no dispersion. In the model that corrects for periodic images, the sheet has its bulk crystal's permittivities over one layer's spacing, and a further 0.6 Å of vacuum, with smoothed edges, parts it from the insulator on each side. That width was fitted to the far atoms' potentials in 58 charged states of such stacks with glasses, and in five with h-BN. The learned potential PET-MAD proposed the forms. Each defect is in its lowest held charge, and a group such as OH is whole unless a note says otherwise. A layer's band edges are calculated apart, in the same functional on a k-mesh, and lined up by the potential at its inner atoms. They are the bulk material's, and lack a thin layer's confinement, though a monolayer's are those of the lone sheet. A crystal's have r²SCAN's shift from spin–orbit coupling, which nothing else has, and a glass's lie in the tails of its bands. Against 10 measured activation energies of H₂'s reaction with dangling bonds and of the H's loss, with zero-point terms, HSE06 was 0.35 eV off on average (16% of their size). That missed our marks, but beat predicting no change between like cases. The others' mean misses were: HISS 0.36 eV (17%), r²SCAN 0.39 eV (18%). At the Si and Ge of a channel, its barriers counted from H₂ in the gas were on average 0.33 eV too low (21%), and its energies to free an H atom 0.48 eV too high (18%). Some of the measured barriers count from H₂ dissolved in the oxide, which could move that first error by 0.1 eV (6%) either way. Those are all in Si, SiGe, SiC or SiO₂, and no other material's, passivant's or step's energy was checked. r²SCAN's anharmonic X–H stretches were on average 2.6% from 12 measured ones, some of them on free surfaces. That failed our check, as it did no better between like cases than predicting no change. Against 10 measured levels of dangling bonds at Si and SiC under SiO₂, HSE06 was 0.58 eV off on average (28% of the gap). That failed our check, as it did no better between like cases than predicting no change. On Si its +1/0 levels were on average 0.31 eV too low (28%), and its 0/−1 levels 0.13 eV too high (12%). On SiC those of a C adatom over a second-layer C, which may not be the measured centre, were 2.01 eV too high (62%). Against 46 measured levels of main-group defects in bulk crystals, placed in the middle of such stacks' channels, HSE06 gave a value for 43, and was 0.13 eV off on average (7% of the gap). That missed our marks, but beat predicting no change between like cases. Against 24 measured levels of transition metals placed likewise, HSE06 was 0.18 eV off on average (13% of the gap). That passed our check. Against 9 measured levels in insulators, which are less surely assigned, HSE06 gave a value for 7, and was 0.54 eV off on average (8% of the insulator's calculated gap), mostly too low. That missed our marks, but beat predicting no change between like cases. Against 36 measured valence offsets at insulators, HSE06 was 0.73 eV off on average (36% of their size), mostly too low. That missed our marks, but beat predicting no change between like cases. HSE06's isotropic hyperfine couplings were a median of 22% from 9 measured ones. That missed our marks, but beat predicting no change between like cases."}, {"for": ["W: a vacancy of S, with monolayer WS₂"], "about": "Plane-wave PAW DFT, with waves that fade out about a cutoff of 510 eV and end at 561, the one k-point (¼, ¼, ¼) and 0.01 eV of Gaussian smearing. The meta-GGA r²SCAN and the screened hybrid HSE06 each relaxed all the atoms, at a fixed lattice. In this stack r²SCAN has rVV10 and HSE06 has D3(BJ), and the others have no dispersion. In the model that corrects for periodic images, the sheet has its bulk crystal's permittivities over one layer's spacing, and a further 0.6 Å of vacuum, with smoothed edges, parts it from the insulator on each side. That width was fitted to the far atoms' potentials in 58 charged states of such stacks with glasses, and in five with h-BN. The learned potential PET-MAD proposed the forms. Each defect is in its lowest held charge, and a group such as OH is whole unless a note says otherwise. A layer's band edges are calculated apart, in the same functional on a k-mesh, and lined up by the potential at its inner atoms. They are the bulk material's, and lack a thin layer's confinement, though a monolayer's are those of the lone sheet. A crystal's have r²SCAN's shift from spin–orbit coupling, which nothing else has, and a glass's lie in the tails of its bands. Against 10 measured activation energies of H₂'s reaction with dangling bonds and of the H's loss, with zero-point terms, HSE06 was 0.35 eV off on average (16% of their size). That missed our marks, but beat predicting no change between like cases. The others' mean misses were: HISS 0.36 eV (17%), r²SCAN 0.39 eV (18%). At the Si and Ge of a channel, its barriers counted from H₂ in the gas were on average 0.33 eV too low (21%), and its energies to free an H atom 0.48 eV too high (18%). Some of the measured barriers count from H₂ dissolved in the oxide, which could move that first error by 0.1 eV (6%) either way. Those are all in Si, SiGe, SiC or SiO₂, and no other material's, passivant's or step's energy was checked. r²SCAN's anharmonic X–H stretches were on average 2.6% from 12 measured ones, some of them on free surfaces. That failed our check, as it did no better between like cases than predicting no change. Against 10 measured levels of dangling bonds at Si and SiC under SiO₂, HSE06 was 0.58 eV off on average (28% of the gap). That failed our check, as it did no better between like cases than predicting no change. On Si its +1/0 levels were on average 0.31 eV too low (28%), and its 0/−1 levels 0.13 eV too high (12%). On SiC those of a C adatom over a second-layer C, which may not be the measured centre, were 2.01 eV too high (62%). Against 46 measured levels of main-group defects in bulk crystals, placed in the middle of such stacks' channels, HSE06 gave a value for 43, and was 0.13 eV off on average (7% of the gap). That missed our marks, but beat predicting no change between like cases. Against 24 measured levels of transition metals placed likewise, HSE06 was 0.18 eV off on average (13% of the gap). That passed our check. Against 9 measured levels in insulators, which are less surely assigned, HSE06 gave a value for 7, and was 0.54 eV off on average (8% of the insulator's calculated gap), mostly too low. That missed our marks, but beat predicting no change between like cases. Against 36 measured valence offsets at insulators, HSE06 was 0.73 eV off on average (36% of their size), mostly too low. That missed our marks, but beat predicting no change between like cases. HSE06's isotropic hyperfine couplings were a median of 22% from 9 measured ones. That missed our marks, but beat predicting no change between like cases."}], "members": [{"member": "Mo: a vacancy of S, with monolayer MoS₂", "note": "In HSE06's charge +3 the passivant has left the vacancy's neighbours, and bonds only to O160 and O124. That charge's energies and levels are those of the open vacancy with the passivant beside it. In HSE06's charge +2 the passivant has left the vacancy's neighbours, and bonds only to O160 and O124. That charge's energies and levels are those of the open vacancy with the passivant beside it. In HSE06's charge +1 the passivant has left the vacancy's neighbours, and bonds only to O160 and O124. That charge's energies and levels are those of the open vacancy with the passivant beside it. Bare: In r²SCAN charge −1 lies 0.12 eV lower, by its relaxation alone, once the defect has moved to a site nearby, which isn't counted here. With the passivant: In charge +2 and +1 the atoms ended in different forms in HSE06 and r²SCAN, so part of their difference is one of structure.", "HSE06": 1.25, "HISS": 1.0, "TASK": 1.22, "r²SCAN": 1.11}, {"member": "W: a vacancy of S, with monolayer WS₂", "note": "In HSE06's charge +2 the passivant has left the vacancy's neighbours, and bonds only to O160 and O124. That charge's energies and levels are those of the open vacancy with the passivant beside it. In HSE06's charge +1 the passivant has left the vacancy's neighbours, and bonds only to O160 and O124. That charge's energies and levels are those of the open vacancy with the passivant beside it. With the passivant: In charge +2 and +1 the atoms ended in different forms in HSE06 and r²SCAN, so part of their difference is one of structure.", "HSE06": 1.31, "HISS": 1.26, "TASK": 1.28, "r²SCAN": 1.13}], "agreement": {"margin": 0.05, "HISS against HSE06": {"on_each_member's_sign": {"agree": 2, "disagree": 0}, "on_each_pair's_order": {"agree": 1, "disagree": 0}, "mean_difference": -0.15, "mean_absolute_difference_as_percent_of_the_mean_size": 11.7, "mean_absolute_difference_in_changes_between_members_as_percent_of_their_mean_size": 333.3}, "TASK against HSE06": {"on_each_member's_sign": {"agree": 2, "disagree": 0}, "on_each_pair's_order": {"agree": 1, "disagree": 0}, "mean_difference": -0.03, "mean_absolute_difference_as_percent_of_the_mean_size": 2.3, "mean_absolute_difference_in_changes_between_members_as_percent_of_their_mean_size": 0.0}, "r²SCAN against HSE06": {"on_each_member's_sign": {"agree": 2, "disagree": 0}, "on_each_pair's_order": {"agree": 0, "disagree": 0, "too_close_to_tell": 1}, "mean_difference": -0.16, "mean_absolute_difference_as_percent_of_the_mean_size": 12.5, "mean_absolute_difference_in_changes_between_members_as_percent_of_their_mean_size": 66.7}}}, {"quantity": "the level +1/0 with the passivant, in eV over the valence edge of the material that each member names", "methods_and_checks": [{"for": ["Mo: a vacancy of S, with monolayer MoS₂"], "about": "Plane-wave PAW DFT, with waves that fade out about a cutoff of 510 eV and end at 561, the one k-point (¼, ¼, ¼) and 0.01 eV of Gaussian smearing. The meta-GGA r²SCAN and the screened hybrid HSE06 each relaxed all the atoms, at a fixed lattice. In this stack r²SCAN has rVV10 and HSE06 has D3(BJ), and the others have no dispersion. In the model that corrects for periodic images, the sheet has its bulk crystal's permittivities over one layer's spacing, and a further 0.6 Å of vacuum, with smoothed edges, parts it from the insulator on each side. That width was fitted to the far atoms' potentials in 58 charged states of such stacks with glasses, and in five with h-BN. The learned potential PET-MAD proposed the forms. Each defect is in its lowest held charge, and a group such as OH is whole unless a note says otherwise. A layer's band edges are calculated apart, in the same functional on a k-mesh, and lined up by the potential at its inner atoms. They are the bulk material's, and lack a thin layer's confinement, though a monolayer's are those of the lone sheet. A crystal's have r²SCAN's shift from spin–orbit coupling, which nothing else has, and a glass's lie in the tails of its bands. Against 10 measured activation energies of H₂'s reaction with dangling bonds and of the H's loss, with zero-point terms, HSE06 was 0.35 eV off on average (16% of their size). That missed our marks, but beat predicting no change between like cases. The others' mean misses were: HISS 0.36 eV (17%), r²SCAN 0.39 eV (18%). At the Si and Ge of a channel, its barriers counted from H₂ in the gas were on average 0.33 eV too low (21%), and its energies to free an H atom 0.48 eV too high (18%). Some of the measured barriers count from H₂ dissolved in the oxide, which could move that first error by 0.1 eV (6%) either way. Those are all in Si, SiGe, SiC or SiO₂, and no other material's, passivant's or step's energy was checked. r²SCAN's anharmonic X–H stretches were on average 2.6% from 12 measured ones, some of them on free surfaces. That failed our check, as it did no better between like cases than predicting no change. Against 10 measured levels of dangling bonds at Si and SiC under SiO₂, HSE06 was 0.58 eV off on average (28% of the gap). That failed our check, as it did no better between like cases than predicting no change. On Si its +1/0 levels were on average 0.31 eV too low (28%), and its 0/−1 levels 0.13 eV too high (12%). On SiC those of a C adatom over a second-layer C, which may not be the measured centre, were 2.01 eV too high (62%). Against 46 measured levels of main-group defects in bulk crystals, placed in the middle of such stacks' channels, HSE06 gave a value for 43, and was 0.13 eV off on average (7% of the gap). That missed our marks, but beat predicting no change between like cases. Against 24 measured levels of transition metals placed likewise, HSE06 was 0.18 eV off on average (13% of the gap). That passed our check. Against 9 measured levels in insulators, which are less surely assigned, HSE06 gave a value for 7, and was 0.54 eV off on average (8% of the insulator's calculated gap), mostly too low. That missed our marks, but beat predicting no change between like cases. Against 36 measured valence offsets at insulators, HSE06 was 0.73 eV off on average (36% of their size), mostly too low. That missed our marks, but beat predicting no change between like cases. HSE06's isotropic hyperfine couplings were a median of 22% from 9 measured ones. That missed our marks, but beat predicting no change between like cases."}, {"for": ["W: a vacancy of S, with monolayer WS₂"], "about": "Plane-wave PAW DFT, with waves that fade out about a cutoff of 510 eV and end at 561, the one k-point (¼, ¼, ¼) and 0.01 eV of Gaussian smearing. The meta-GGA r²SCAN and the screened hybrid HSE06 each relaxed all the atoms, at a fixed lattice. In this stack r²SCAN has rVV10 and HSE06 has D3(BJ), and the others have no dispersion. In the model that corrects for periodic images, the sheet has its bulk crystal's permittivities over one layer's spacing, and a further 0.6 Å of vacuum, with smoothed edges, parts it from the insulator on each side. That width was fitted to the far atoms' potentials in 58 charged states of such stacks with glasses, and in five with h-BN. The learned potential PET-MAD proposed the forms. Each defect is in its lowest held charge, and a group such as OH is whole unless a note says otherwise. A layer's band edges are calculated apart, in the same functional on a k-mesh, and lined up by the potential at its inner atoms. They are the bulk material's, and lack a thin layer's confinement, though a monolayer's are those of the lone sheet. A crystal's have r²SCAN's shift from spin–orbit coupling, which nothing else has, and a glass's lie in the tails of its bands. Against 10 measured activation energies of H₂'s reaction with dangling bonds and of the H's loss, with zero-point terms, HSE06 was 0.35 eV off on average (16% of their size). That missed our marks, but beat predicting no change between like cases. The others' mean misses were: HISS 0.36 eV (17%), r²SCAN 0.39 eV (18%). At the Si and Ge of a channel, its barriers counted from H₂ in the gas were on average 0.33 eV too low (21%), and its energies to free an H atom 0.48 eV too high (18%). Some of the measured barriers count from H₂ dissolved in the oxide, which could move that first error by 0.1 eV (6%) either way. Those are all in Si, SiGe, SiC or SiO₂, and no other material's, passivant's or step's energy was checked. r²SCAN's anharmonic X–H stretches were on average 2.6% from 12 measured ones, some of them on free surfaces. That failed our check, as it did no better between like cases than predicting no change. Against 10 measured levels of dangling bonds at Si and SiC under SiO₂, HSE06 was 0.58 eV off on average (28% of the gap). That failed our check, as it did no better between like cases than predicting no change. On Si its +1/0 levels were on average 0.31 eV too low (28%), and its 0/−1 levels 0.13 eV too high (12%). On SiC those of a C adatom over a second-layer C, which may not be the measured centre, were 2.01 eV too high (62%). Against 46 measured levels of main-group defects in bulk crystals, placed in the middle of such stacks' channels, HSE06 gave a value for 43, and was 0.13 eV off on average (7% of the gap). That missed our marks, but beat predicting no change between like cases. Against 24 measured levels of transition metals placed likewise, HSE06 was 0.18 eV off on average (13% of the gap). That passed our check. Against 9 measured levels in insulators, which are less surely assigned, HSE06 gave a value for 7, and was 0.54 eV off on average (8% of the insulator's calculated gap), mostly too low. That missed our marks, but beat predicting no change between like cases. Against 36 measured valence offsets at insulators, HSE06 was 0.73 eV off on average (36% of their size), mostly too low. That missed our marks, but beat predicting no change between like cases. HSE06's isotropic hyperfine couplings were a median of 22% from 9 measured ones. That missed our marks, but beat predicting no change between like cases."}], "members": [{"member": "Mo: a vacancy of S, with monolayer MoS₂", "note": "In HSE06's charge +3 the passivant has left the vacancy's neighbours, and bonds only to O160 and O124. That charge's energies and levels are those of the open vacancy with the passivant beside it. In HSE06's charge +2 the passivant has left the vacancy's neighbours, and bonds only to O160 and O124. That charge's energies and levels are those of the open vacancy with the passivant beside it. In HSE06's charge +1 the passivant has left the vacancy's neighbours, and bonds only to O160 and O124. That charge's energies and levels are those of the open vacancy with the passivant beside it. Bare: In r²SCAN charge −1 lies 0.12 eV lower, by its relaxation alone, once the defect has moved to a site nearby, which isn't counted here. With the passivant: In charge +2 and +1 the atoms ended in different forms in HSE06 and r²SCAN, so part of their difference is one of structure.", "HSE06": 1.79, "HISS": 1.91, "TASK": 1.69, "r²SCAN": 1.49}, {"member": "W: a vacancy of S, with monolayer WS₂", "note": "In HSE06's charge +2 the passivant has left the vacancy's neighbours, and bonds only to O160 and O124. That charge's energies and levels are those of the open vacancy with the passivant beside it. In HSE06's charge +1 the passivant has left the vacancy's neighbours, and bonds only to O160 and O124. That charge's energies and levels are those of the open vacancy with the passivant beside it. With the passivant: In charge +2 and +1 the atoms ended in different forms in HSE06 and r²SCAN, so part of their difference is one of structure.", "HSE06": 1.55, "HISS": 1.65, "TASK": 1.45, "r²SCAN": 1.29}], "agreement": {"margin": 0.05, "HISS against HSE06": {"on_each_member's_sign": {"agree": 2, "disagree": 0}, "on_each_pair's_order": {"agree": 1, "disagree": 0}, "mean_difference": 0.11, "mean_absolute_difference_as_percent_of_the_mean_size": 6.6, "mean_absolute_difference_in_changes_between_members_as_percent_of_their_mean_size": 8.3}, "TASK against HSE06": {"on_each_member's_sign": {"agree": 2, "disagree": 0}, "on_each_pair's_order": {"agree": 1, "disagree": 0}, "mean_difference": -0.1, "mean_absolute_difference_as_percent_of_the_mean_size": 6.0, "mean_absolute_difference_in_changes_between_members_as_percent_of_their_mean_size": 0.0}, "r²SCAN against HSE06": {"on_each_member's_sign": {"agree": 2, "disagree": 0}, "on_each_pair's_order": {"agree": 1, "disagree": 0}, "mean_difference": -0.28, "mean_absolute_difference_as_percent_of_the_mean_size": 16.8, "mean_absolute_difference_in_changes_between_members_as_percent_of_their_mean_size": 16.7}}}, {"quantity": "the level 0/−1 with the passivant, in eV over the valence edge of the material that each member names", "methods_and_checks": [{"for": ["Mo: a vacancy of S, with monolayer MoS₂"], "about": "Plane-wave PAW DFT, with waves that fade out about a cutoff of 510 eV and end at 561, the one k-point (¼, ¼, ¼) and 0.01 eV of Gaussian smearing. The meta-GGA r²SCAN and the screened hybrid HSE06 each relaxed all the atoms, at a fixed lattice. In this stack r²SCAN has rVV10 and HSE06 has D3(BJ), and the others have no dispersion. In the model that corrects for periodic images, the sheet has its bulk crystal's permittivities over one layer's spacing, and a further 0.6 Å of vacuum, with smoothed edges, parts it from the insulator on each side. That width was fitted to the far atoms' potentials in 58 charged states of such stacks with glasses, and in five with h-BN. The learned potential PET-MAD proposed the forms. Each defect is in its lowest held charge, and a group such as OH is whole unless a note says otherwise. A layer's band edges are calculated apart, in the same functional on a k-mesh, and lined up by the potential at its inner atoms. They are the bulk material's, and lack a thin layer's confinement, though a monolayer's are those of the lone sheet. A crystal's have r²SCAN's shift from spin–orbit coupling, which nothing else has, and a glass's lie in the tails of its bands. Against 10 measured activation energies of H₂'s reaction with dangling bonds and of the H's loss, with zero-point terms, HSE06 was 0.35 eV off on average (16% of their size). That missed our marks, but beat predicting no change between like cases. The others' mean misses were: HISS 0.36 eV (17%), r²SCAN 0.39 eV (18%). At the Si and Ge of a channel, its barriers counted from H₂ in the gas were on average 0.33 eV too low (21%), and its energies to free an H atom 0.48 eV too high (18%). Some of the measured barriers count from H₂ dissolved in the oxide, which could move that first error by 0.1 eV (6%) either way. Those are all in Si, SiGe, SiC or SiO₂, and no other material's, passivant's or step's energy was checked. r²SCAN's anharmonic X–H stretches were on average 2.6% from 12 measured ones, some of them on free surfaces. That failed our check, as it did no better between like cases than predicting no change. Against 10 measured levels of dangling bonds at Si and SiC under SiO₂, HSE06 was 0.58 eV off on average (28% of the gap). That failed our check, as it did no better between like cases than predicting no change. On Si its +1/0 levels were on average 0.31 eV too low (28%), and its 0/−1 levels 0.13 eV too high (12%). On SiC those of a C adatom over a second-layer C, which may not be the measured centre, were 2.01 eV too high (62%). Against 46 measured levels of main-group defects in bulk crystals, placed in the middle of such stacks' channels, HSE06 gave a value for 43, and was 0.13 eV off on average (7% of the gap). That missed our marks, but beat predicting no change between like cases. Against 24 measured levels of transition metals placed likewise, HSE06 was 0.18 eV off on average (13% of the gap). That passed our check. Against 9 measured levels in insulators, which are less surely assigned, HSE06 gave a value for 7, and was 0.54 eV off on average (8% of the insulator's calculated gap), mostly too low. That missed our marks, but beat predicting no change between like cases. Against 36 measured valence offsets at insulators, HSE06 was 0.73 eV off on average (36% of their size), mostly too low. That missed our marks, but beat predicting no change between like cases. HSE06's isotropic hyperfine couplings were a median of 22% from 9 measured ones. That missed our marks, but beat predicting no change between like cases."}, {"for": ["W: a vacancy of S, with monolayer WS₂"], "about": "Plane-wave PAW DFT, with waves that fade out about a cutoff of 510 eV and end at 561, the one k-point (¼, ¼, ¼) and 0.01 eV of Gaussian smearing. The meta-GGA r²SCAN and the screened hybrid HSE06 each relaxed all the atoms, at a fixed lattice. In this stack r²SCAN has rVV10 and HSE06 has D3(BJ), and the others have no dispersion. In the model that corrects for periodic images, the sheet has its bulk crystal's permittivities over one layer's spacing, and a further 0.6 Å of vacuum, with smoothed edges, parts it from the insulator on each side. That width was fitted to the far atoms' potentials in 58 charged states of such stacks with glasses, and in five with h-BN. The learned potential PET-MAD proposed the forms. Each defect is in its lowest held charge, and a group such as OH is whole unless a note says otherwise. A layer's band edges are calculated apart, in the same functional on a k-mesh, and lined up by the potential at its inner atoms. They are the bulk material's, and lack a thin layer's confinement, though a monolayer's are those of the lone sheet. A crystal's have r²SCAN's shift from spin–orbit coupling, which nothing else has, and a glass's lie in the tails of its bands. Against 10 measured activation energies of H₂'s reaction with dangling bonds and of the H's loss, with zero-point terms, HSE06 was 0.35 eV off on average (16% of their size). That missed our marks, but beat predicting no change between like cases. The others' mean misses were: HISS 0.36 eV (17%), r²SCAN 0.39 eV (18%). At the Si and Ge of a channel, its barriers counted from H₂ in the gas were on average 0.33 eV too low (21%), and its energies to free an H atom 0.48 eV too high (18%). Some of the measured barriers count from H₂ dissolved in the oxide, which could move that first error by 0.1 eV (6%) either way. Those are all in Si, SiGe, SiC or SiO₂, and no other material's, passivant's or step's energy was checked. r²SCAN's anharmonic X–H stretches were on average 2.6% from 12 measured ones, some of them on free surfaces. That failed our check, as it did no better between like cases than predicting no change. Against 10 measured levels of dangling bonds at Si and SiC under SiO₂, HSE06 was 0.58 eV off on average (28% of the gap). That failed our check, as it did no better between like cases than predicting no change. On Si its +1/0 levels were on average 0.31 eV too low (28%), and its 0/−1 levels 0.13 eV too high (12%). On SiC those of a C adatom over a second-layer C, which may not be the measured centre, were 2.01 eV too high (62%). Against 46 measured levels of main-group defects in bulk crystals, placed in the middle of such stacks' channels, HSE06 gave a value for 43, and was 0.13 eV off on average (7% of the gap). That missed our marks, but beat predicting no change between like cases. Against 24 measured levels of transition metals placed likewise, HSE06 was 0.18 eV off on average (13% of the gap). That passed our check. Against 9 measured levels in insulators, which are less surely assigned, HSE06 gave a value for 7, and was 0.54 eV off on average (8% of the insulator's calculated gap), mostly too low. That missed our marks, but beat predicting no change between like cases. Against 36 measured valence offsets at insulators, HSE06 was 0.73 eV off on average (36% of their size), mostly too low. That missed our marks, but beat predicting no change between like cases. HSE06's isotropic hyperfine couplings were a median of 22% from 9 measured ones. That missed our marks, but beat predicting no change between like cases."}], "members": [{"member": "Mo: a vacancy of S, with monolayer MoS₂", "note": "In HSE06's charge +3 the passivant has left the vacancy's neighbours, and bonds only to O160 and O124. That charge's energies and levels are those of the open vacancy with the passivant beside it. In HSE06's charge +2 the passivant has left the vacancy's neighbours, and bonds only to O160 and O124. That charge's energies and levels are those of the open vacancy with the passivant beside it. In HSE06's charge +1 the passivant has left the vacancy's neighbours, and bonds only to O160 and O124. That charge's energies and levels are those of the open vacancy with the passivant beside it. Bare: In r²SCAN charge −1 lies 0.12 eV lower, by its relaxation alone, once the defect has moved to a site nearby, which isn't counted here. With the passivant: In charge +2 and +1 the atoms ended in different forms in HSE06 and r²SCAN, so part of their difference is one of structure."}, {"member": "W: a vacancy of S, with monolayer WS₂", "note": "In HSE06's charge +2 the passivant has left the vacancy's neighbours, and bonds only to O160 and O124. That charge's energies and levels are those of the open vacancy with the passivant beside it. In HSE06's charge +1 the passivant has left the vacancy's neighbours, and bonds only to O160 and O124. That charge's energies and levels are those of the open vacancy with the passivant beside it. With the passivant: In charge +2 and +1 the atoms ended in different forms in HSE06 and r²SCAN, so part of their difference is one of structure.", "HSE06": 2.0, "HISS": 2.26, "TASK": 1.81, "r²SCAN": 1.68}]}, {"quantity": "the level −1/−2 with the passivant, in eV over the valence edge of the material that each member names", "methods_and_checks": [{"for": ["Mo: a vacancy of S, with monolayer MoS₂"], "about": "Plane-wave PAW DFT, with waves that fade out about a cutoff of 510 eV and end at 561, the one k-point (¼, ¼, ¼) and 0.01 eV of Gaussian smearing. The meta-GGA r²SCAN and the screened hybrid HSE06 each relaxed all the atoms, at a fixed lattice. In this stack r²SCAN has rVV10 and HSE06 has D3(BJ), and the others have no dispersion. In the model that corrects for periodic images, the sheet has its bulk crystal's permittivities over one layer's spacing, and a further 0.6 Å of vacuum, with smoothed edges, parts it from the insulator on each side. That width was fitted to the far atoms' potentials in 58 charged states of such stacks with glasses, and in five with h-BN. The learned potential PET-MAD proposed the forms. Each defect is in its lowest held charge, and a group such as OH is whole unless a note says otherwise. A layer's band edges are calculated apart, in the same functional on a k-mesh, and lined up by the potential at its inner atoms. They are the bulk material's, and lack a thin layer's confinement, though a monolayer's are those of the lone sheet. A crystal's have r²SCAN's shift from spin–orbit coupling, which nothing else has, and a glass's lie in the tails of its bands. Against 10 measured activation energies of H₂'s reaction with dangling bonds and of the H's loss, with zero-point terms, HSE06 was 0.35 eV off on average (16% of their size). That missed our marks, but beat predicting no change between like cases. The others' mean misses were: HISS 0.36 eV (17%), r²SCAN 0.39 eV (18%). At the Si and Ge of a channel, its barriers counted from H₂ in the gas were on average 0.33 eV too low (21%), and its energies to free an H atom 0.48 eV too high (18%). Some of the measured barriers count from H₂ dissolved in the oxide, which could move that first error by 0.1 eV (6%) either way. Those are all in Si, SiGe, SiC or SiO₂, and no other material's, passivant's or step's energy was checked. r²SCAN's anharmonic X–H stretches were on average 2.6% from 12 measured ones, some of them on free surfaces. That failed our check, as it did no better between like cases than predicting no change. Against 10 measured levels of dangling bonds at Si and SiC under SiO₂, HSE06 was 0.58 eV off on average (28% of the gap). That failed our check, as it did no better between like cases than predicting no change. On Si its +1/0 levels were on average 0.31 eV too low (28%), and its 0/−1 levels 0.13 eV too high (12%). On SiC those of a C adatom over a second-layer C, which may not be the measured centre, were 2.01 eV too high (62%). Against 46 measured levels of main-group defects in bulk crystals, placed in the middle of such stacks' channels, HSE06 gave a value for 43, and was 0.13 eV off on average (7% of the gap). That missed our marks, but beat predicting no change between like cases. Against 24 measured levels of transition metals placed likewise, HSE06 was 0.18 eV off on average (13% of the gap). That passed our check. Against 9 measured levels in insulators, which are less surely assigned, HSE06 gave a value for 7, and was 0.54 eV off on average (8% of the insulator's calculated gap), mostly too low. That missed our marks, but beat predicting no change between like cases. Against 36 measured valence offsets at insulators, HSE06 was 0.73 eV off on average (36% of their size), mostly too low. That missed our marks, but beat predicting no change between like cases. HSE06's isotropic hyperfine couplings were a median of 22% from 9 measured ones. That missed our marks, but beat predicting no change between like cases."}, {"for": ["W: a vacancy of S, with monolayer WS₂"], "about": "Plane-wave PAW DFT, with waves that fade out about a cutoff of 510 eV and end at 561, the one k-point (¼, ¼, ¼) and 0.01 eV of Gaussian smearing. The meta-GGA r²SCAN and the screened hybrid HSE06 each relaxed all the atoms, at a fixed lattice. In this stack r²SCAN has rVV10 and HSE06 has D3(BJ), and the others have no dispersion. In the model that corrects for periodic images, the sheet has its bulk crystal's permittivities over one layer's spacing, and a further 0.6 Å of vacuum, with smoothed edges, parts it from the insulator on each side. That width was fitted to the far atoms' potentials in 58 charged states of such stacks with glasses, and in five with h-BN. The learned potential PET-MAD proposed the forms. Each defect is in its lowest held charge, and a group such as OH is whole unless a note says otherwise. A layer's band edges are calculated apart, in the same functional on a k-mesh, and lined up by the potential at its inner atoms. They are the bulk material's, and lack a thin layer's confinement, though a monolayer's are those of the lone sheet. A crystal's have r²SCAN's shift from spin–orbit coupling, which nothing else has, and a glass's lie in the tails of its bands. Against 10 measured activation energies of H₂'s reaction with dangling bonds and of the H's loss, with zero-point terms, HSE06 was 0.35 eV off on average (16% of their size). That missed our marks, but beat predicting no change between like cases. The others' mean misses were: HISS 0.36 eV (17%), r²SCAN 0.39 eV (18%). At the Si and Ge of a channel, its barriers counted from H₂ in the gas were on average 0.33 eV too low (21%), and its energies to free an H atom 0.48 eV too high (18%). Some of the measured barriers count from H₂ dissolved in the oxide, which could move that first error by 0.1 eV (6%) either way. Those are all in Si, SiGe, SiC or SiO₂, and no other material's, passivant's or step's energy was checked. r²SCAN's anharmonic X–H stretches were on average 2.6% from 12 measured ones, some of them on free surfaces. That failed our check, as it did no better between like cases than predicting no change. Against 10 measured levels of dangling bonds at Si and SiC under SiO₂, HSE06 was 0.58 eV off on average (28% of the gap). That failed our check, as it did no better between like cases than predicting no change. On Si its +1/0 levels were on average 0.31 eV too low (28%), and its 0/−1 levels 0.13 eV too high (12%). On SiC those of a C adatom over a second-layer C, which may not be the measured centre, were 2.01 eV too high (62%). Against 46 measured levels of main-group defects in bulk crystals, placed in the middle of such stacks' channels, HSE06 gave a value for 43, and was 0.13 eV off on average (7% of the gap). That missed our marks, but beat predicting no change between like cases. Against 24 measured levels of transition metals placed likewise, HSE06 was 0.18 eV off on average (13% of the gap). That passed our check. Against 9 measured levels in insulators, which are less surely assigned, HSE06 gave a value for 7, and was 0.54 eV off on average (8% of the insulator's calculated gap), mostly too low. That missed our marks, but beat predicting no change between like cases. Against 36 measured valence offsets at insulators, HSE06 was 0.73 eV off on average (36% of their size), mostly too low. That missed our marks, but beat predicting no change between like cases. HSE06's isotropic hyperfine couplings were a median of 22% from 9 measured ones. That missed our marks, but beat predicting no change between like cases."}], "members": [{"member": "Mo: a vacancy of S, with monolayer MoS₂", "note": "In HSE06's charge +3 the passivant has left the vacancy's neighbours, and bonds only to O160 and O124. That charge's energies and levels are those of the open vacancy with the passivant beside it. In HSE06's charge +2 the passivant has left the vacancy's neighbours, and bonds only to O160 and O124. That charge's energies and levels are those of the open vacancy with the passivant beside it. In HSE06's charge +1 the passivant has left the vacancy's neighbours, and bonds only to O160 and O124. That charge's energies and levels are those of the open vacancy with the passivant beside it. Bare: In r²SCAN charge −1 lies 0.12 eV lower, by its relaxation alone, once the defect has moved to a site nearby, which isn't counted here. With the passivant: In charge +2 and +1 the atoms ended in different forms in HSE06 and r²SCAN, so part of their difference is one of structure."}, {"member": "W: a vacancy of S, with monolayer WS₂", "note": "In HSE06's charge +2 the passivant has left the vacancy's neighbours, and bonds only to O160 and O124. That charge's energies and levels are those of the open vacancy with the passivant beside it. In HSE06's charge +1 the passivant has left the vacancy's neighbours, and bonds only to O160 and O124. That charge's energies and levels are those of the open vacancy with the passivant beside it. With the passivant: In charge +2 and +1 the atoms ended in different forms in HSE06 and r²SCAN, so part of their difference is one of structure.", "HSE06": 2.29, "TASK": 2.29, "r²SCAN": 2.03}]}]}